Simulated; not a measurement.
{"formula": "SrInP", "space_group": "P3m1", "property": "effective masses", "method": {"name": "r²SCAN+rVV10 without spin–orbit coupling or phonons, as the bare bands' conductivity masses, averaged over each edge's carriers at 300 K", "program": "The DFT code and BoltzTraP2 26.3.1", "known_error": "In our tests against HSE06 with spin–orbit coupling, r²SCAN's mean masses were 8% off for the electrons of 12 semiconductors and 13% off for the holes of nine, which were mostly too light."}, "notes": ["A carrier's mass is the harmonic mean over directions.", "The distance to the next band is the least at one k-point, among the states within 0.1 eV of the edge.", "Coordinates of k are in the reciprocal axes of the conventional cell."], "caution": "The crystal's structure or ground state is in some doubt; see the notes after the results.", "values": {"electron_mass_mₑ": 0.42, "electron_masses_by_direction_mₑ": {"in the ab plane": 0.37, "along c": 0.55}, "electron_density_of_states_mass_mₑ": 1.5, "effective_density_of_conduction_states_at_300_K_per_cm3": 4.4e+19, "conduction_bottom_at": "near k = (0.4, 0, 0.14)", "distance_to_the_next_conduction_band_eV": 0.32, "hole_mass_mₑ": 0.26, "hole_masses_by_direction_mₑ": {"in the ab plane": 0.72, "along c": 0.11}, "hole_density_of_states_mass_mₑ": 0.38, "effective_density_of_valence_states_at_300_K_per_cm3": 5.8e+18, "valence_top_at": "A", "distance_to_the_next_valence_band_eV": 1.48}, "structure": {"cell": {"a": 4.171, "c": 5.595}, "sites": [["Sr", "1a", 0, 0, 0], ["In", "1b", "1/3", "2/3", 0.4578], ["P", "1c", "2/3", "1/3", 0.6816]], "relaxed_in": "r²SCAN+rVV10", "starting_structure": "a calculated one from the Alexandria database"}, "ground_state": {"method": "r²SCAN+rVV10", "program": "dft", "energy_above_hull_meV_per_atom": 97, "magnetic_order": "none"}, "notes_on_the_results": {"notes": ["The remaining notes are on the crystal's structure and ground state.", "Another structure of this formula, one from Alexandria in space group P4/nmm, lies 43 meV per atom below the crystal.", "At its size, the gap in r²SCAN+rVV10 is typically 20 to 40% too narrow, by our tests, and can be under half the real one."]}, "run_times": {"this_property": ["r²SCAN+rVV10 single point with band energies, 6 runs (3 atoms, 288 k-points): from 8 s (bands at 1 k-point) to 16 s (bands at 260 k-points) on 4 vCPUs (Intel Xeon), summing to 77 s.", "BoltzTraP2, band interpolation and Boltzmann transport (3 atoms, 3 bands, 570 irreducible k-points): 10 s on 4 vCPUs (AMD EPYC).", "Together these used 5.8 vCPU-minutes."]}}